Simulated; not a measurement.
{"formula": "MoGaAl4", "space_group": "P6_322", "property": "orbital make-up of the electronic states", "method": {"name": "r²SCAN, with Löwdin's projections of the states", "program": "our DFT code", "known_error": "In our tests on 61 crystals, our DFT code and VASP agreed within 0.05 eV on a centre and 1 point on a share nine times in ten, but another choice of orbitals often changes a share by 10 to 60% of itself, and typically moves a centre by 0.1 eV, or by 0.3 for an early metal's d and 0.7 for a metal's p."}, "notes": ["Our DFT code projects the states on free atoms' orbitals, made orthogonal by Löwdin's method, and our own script averages over energy, so counts and shares are approximate.", "A shell's centre is the mean energy of the middle 80% of its filled states, over all its element's atoms, and its marks are the means around their 10% and 90% points. Its count includes its share of the bonds, so a formally empty shell has one too.", "Energies are from the Fermi level, and states are counted down to −17 eV. A shell may have gaps between its marks, so its centre is a mean and needn't be a level. Weight in a distant band can pull a mark far out, and the centre too.", "Densities of states are of both spins, and are converged to about 5%, except beside narrow peaks and in dips. Those at the Fermi level are averaged over about 0.1 eV, so beside a steep edge they take in its tail.", "The rest of the states lies in shells that aren't named, such as most elements' outer s, or in no orbital, as between the atoms. Most metals' empty p shells aren't projected on, so their neighbours' counts and shares take in part of that weight."], "structure": {"cell": {"a": 4.895, "c": 8.751}, "sites": [["Mo", "2c", "1/3", "2/3", 0.25], ["Ga", "2d", "1/3", "2/3", 0.75], ["Al", "2b", 0, 0, 0.25], ["Al", "6g", 0.6623, 0, 0]], "relaxed_in": "r²SCAN", "starting_structure": "a calculated one, made by putting other elements into a structure from the Materials Project or the Crystallography Open Database and relaxing it with the learned potential PET-OMat"}, "values": {"filled_shells": {"Mo 4d": {"electrons_per_atom": 5.7, "centre_eV": -2.14, "lower_mark_eV": -5.2, "upper_mark_eV": -0.8}, "Ga 4s": {"electrons_per_atom": 1.0, "centre_eV": -6.82, "lower_mark_eV": -10.5, "upper_mark_eV": -2.0}, "Ga 4p": {"electrons_per_atom": 2.2, "centre_eV": -4.12, "lower_mark_eV": -8.5, "upper_mark_eV": -1.0}, "Al 3p": {"electrons_per_atom": 2.0, "centre_eV": -4.49, "lower_mark_eV": -9.1, "upper_mark_eV": -1.3}}, "states_at_the_fermi_level_per_eV_per_atom": 0.15, "mean_states_per_eV_per_atom_in_ranges_from_the_fermi_level": {"−1.5 to 0 eV": 0.48, "−0.3 to 0 eV": 0.15, "0 to 0.3 eV": 0.17, "0 to 1.5 eV": 0.29}, "shares_at_the_fermi_level_percent": {"Mo 4d": 50, "Al 3p": 25, "Ga 4p": 11, "Ga 4s": 2, "the rest": 12}, "states_at_the_fermi_level_per_eV_per_atom_of_its_element": {"Mo 4d": 0.45, "Ga 4s": 0.019, "Ga 4p": 0.1, "Al 3p": 0.055}}, "ground_state": {"method": "r²SCAN", "program": "our DFT code", "energy_above_hull_meV_per_atom": 31, "magnetic_order": "none"}, "notes_on_the_results": {"notes": ["Within 1.5 eV of the Fermi level the density of states, per eV and atom and averaged over about 0.1 eV, is highest (0.93) at −1.35 eV. It stays above half of that from −2.28 to −0.63 eV, which reaches beyond those 1.5 eV. Within 1.5 eV of the Fermi level it is lowest (0.15) at −0.20 eV."]}, "run_times": {"this_property": ["Our DFT code, r²SCAN single point with density of states (12 atoms, 324 k-points, 2,048-point k-mesh for the density of states): 17 s on 16 vCPUs (AMD EPYC)."]}}